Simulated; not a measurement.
{"step": "Si(CH3)2(OC(CH3)(CHC(CH3)(O)))* → acac* + Si(CH3)2*", "abbreviations": {"acac": "acetylacetonate, C5H7O2"}, "face": "Pt(111)", "about": "Part of a network of reactions for the thermal atomic layer deposition of Pt on itself. The slab was cut from the crystal at rev-vdW-DF2's lattice (a = 3.954 Å), and is 6.8 Å thick, with its lowest 50% of atoms held. In rev-vdW-DF2's tests of this slab with Cl, CO and an adatom, a finer k-mesh than the energies' moved an energy of adsorption by up to 0.02 eV (1.5%), a wider cell (where the site was the same) by 0.03 eV (1.7%), and more held layers by 0.04 eV (2.7%), where the percentages are of those energies' mean size.", "method": "Plane-wave PAW DFT in our DFT code. rev-vdW-DF2 made the structures and vibrations, from starts that learned potentials proposed, and r²SCAN+rVV10, optB88-vdW and RPBE are single points on those structures. optB88-vdW is close kin to rev-vdW-DF2, so their agreement shows little, and RPBE has no dispersion, so it binds large fragments too weakly. A star marks what is adsorbed. Each fragment is alone in its cell on a clean face, where a film that grows is crowded and rough. Energies are electronic, with no zero-point energy unless they say so. The slab is Pt100, with its lowest 50 atoms held, in a cell of 1.69 nm² by 25 Å, with a dipole correction. Its k-mesh is 2×2 shifted for structures and 2×2 shifted for energies, which are extrapolated from a Gaussian smearing of 0.2 eV. Each energy had a search for lower electronic states. rev-vdW-DF2's also tested for a magnet, and the other methods have spin only where it found one. Wavenumbers are with the slab held still, so by the reduced mass the stretch of a bond to one of its atoms is too low, by up to about half where that atom is much the lighter. Reactants and products are each at their lowest found, and apart, from runs that aren't among those timed here. Atoms count as bonded within 1.22 times the sum of their covalent radii plus 0.1 Å, and hollows of different stacking aren't told apart.", "search": "The learned potential PET-MAD began 18 scans and 40 guesses with the bonds half made, and refined the lowest, which it also tried at 24 other places. Another learned potential climbed from 32 copies of the lowest tops. DFT tried 4 of the lowest paths, and a lower one may exist. Moves between sites and conformers are taken to be faster than the step. One calculator jumped between all these structures, which is the likely cause of any warning on its trajectory's energy.", "known_errors": ["Against 15 barriers of small molecules on Ru, Rh, Ir and NiAl, derived from measurements (three are those of functionals that match molecular beams, one of them RPBE), the mean absolute error was 0.41 eV (46% of the mean size) in rev-vdW-DF2, 0.50 (55%) in r²SCAN+rVV10, 0.35 (39%) in optB88-vdW and 0.16 (18%) in RPBE. On average rev-vdW-DF2 put the 7 from the gas 0.56 eV (77%) too low, the 5 splittings on the surface 0.29 eV (31%) too low and the 3 recombinations 0.28 eV (22%) too high. In rev-vdW-DF2, 29 differences between them of over 0.2 eV (0.87 on average) were 58% off, and 86% had the right sign. So rev-vdW-DF2 missed our pass mark (0.2 eV and 25%, with differences under 50% off and 85% right in sign). RPBE met it. Trends between faces are barely tested. No measured case had a halogen, a precursor or a large ligand, or was on Mo or a silicide.", "A random 162 steps were searched again on PET-MAD alone, about three times as hard and from another seed. In rev-vdW-DF2 its top was over 0.1 eV lower (about 14% of a typical barrier) in 24, and that much higher in 11. Only 10 of the lower ones were converged saddles that lead to the products, and those were at most 0.5 eV lower.", "As a test of the program alone, VASP made r²SCAN+rVV10 single points on the same structures for 1099 steps of smaller fragments without spin. Its barriers differed from our DFT code's by a mean 0.004 eV (0.6% of their mean size), and by at most 0.03."], "outcome": "The top is a saddle that was converged on DFT's forces, with a negative curvature along its mode. DFT relaxations from its two sides gave the structures before and after it. Those could stop at 0.05 eV/Å, so either may be a shelf and no true minimum.", "top_above_the_reactants_eV": {"rev-vdW-DF2": 0.72, "r²SCAN+rVV10": 0.83, "optB88-vdW": 0.71, "RPBE": 0.47, "range": "0.36 eV, 53% of their mean size (0.12 eV without RPBE)"}, "reaction_energy_eV": {"rev-vdW-DF2": 0.55, "r²SCAN+rVV10": 0.52, "optB88-vdW": 0.66, "RPBE": 0.38, "range": "0.28 eV, 53% of their mean size (0.14 eV without RPBE)", "signs": "agree"}, "rates": {"about": "By transition-state theory, at kT/h over the highest in free energy of the top and the two sides, with no tunnelling, diffusion or count of equivalent paths. Where two fragments meet, a constant is per site, and is to be multiplied by both coverages. The adsorbate's atoms vibrate harmonically on a rigid slab, with imaginary modes and those under 50 cm⁻¹ raised to that, which understates the entropy of what is loosely bound.", "°C": [200, 300, 400], "forward": {"rev-vdW-DF2_zero_point_change_to_the_top_eV": -0.06, "rev-vdW-DF2_prefactor_over_the_top_at_300_°C_per_s": "1.5e+14", "log10_rate_constant_per_s": {"rev-vdW-DF2": [7.0, 8.3, 9.2], "r²SCAN+rVV10": [5.8, 7.4, 8.5], "optB88-vdW": [7.1, 8.4, 9.3], "RPBE": [9.7, 10.5, 11.1], "range": [3.9, 3.1, 2.6], "range_without_RPBE": [1.3, 1.0, 0.8]}}, "backward": {"rev-vdW-DF2_zero_point_change_to_the_top_eV": 0.0, "rev-vdW-DF2_prefactor_over_the_top_at_300_°C_per_s": "1.8e+13", "log10_rate_constant_per_s": {"rev-vdW-DF2": [11.3, 11.7, 12.0], "r²SCAN+rVV10": [9.9, 10.5, 11.0], "optB88-vdW": [12.6, 12.8, 12.9], "RPBE": [12.2, 12.4, 12.6], "range": [2.7, 2.3, 1.9], "range_without_RPBE": [2.7, 2.3, 1.9]}}}, "in_rev-vdW-DF2": {"apart": {"Si(CH3)2(OC(CH3)(CHC(CH3)(O)))*": "O to 1 Pt; C to 1 Pt (×2); Si to 1 Pt", "acac*": "O to 1 Pt (×2); C to 1 Pt (×2)", "Si(CH3)2*": "Si to 2 Pt"}, "along_the_path": {"before": {"eV_against_the_top_on_the_structures_mesh": -0.53, "parting_O14–Si15_Å": 1.71, "bonded": "C to 1 Pt (×3); O to 1 Pt; Si to 1 Pt"}, "top": {"eV_against_the_top_on_the_structures_mesh": 0.0, "parting_O14–Si15_Å": 2.33, "bonded": "O to 1 Pt; C to 1 Pt; Si to 2 Pt"}, "after": {"eV_against_the_top_on_the_structures_mesh": -0.04, "parting_O14–Si15_Å": 2.91, "bonded": "O to 1 Pt; C to 1 Pt; Si to 2 Pt"}}, "at_the_top": {"bonds_to_the_slab_Å": {"O6–Pt(s)": [2.18], "C7–Pt(s)": [2.11], "Si15–Pt(s)": [2.35, 2.47]}, "own_bonds_Å": {"C1–C5": 1.5, "C5–O6": 1.25, "C5–C7": 1.49, "C7–C9": 1.5, "C9–C10": 1.51, "C9–O14": 1.24, "Si15–C16": 1.88, "Si15–C20": 1.88}, "bader_charge_e": 0.88, "bader_charges_e": {"C1": 0.0, "C5": 0.88, "O6": -1.05, "C7": -0.09, "C9": 0.91, "C10": -0.0, "O14": -1.17, "Si15": 2.35, "C16": -0.71, "C20": -0.7}, "work_function_eV": {"clean": 5.94, "with_it": 4.83}, "d_band_centre_of_the_bonded_atoms_when_clean_eV": -2.17, "largest_move_of_a_slab_atom_Å": 0.17, "wavenumbers_cm-1": "84i 39 65 73 75 97 98 111 128 139 162 164 166 175 177 198 209 217 257 308 362 459 481 548 601 640 660 662 724 736 766 805 823 868 941 951 978 1000 1032 1129 1173 1212 1222 1286 1327 1329 1372 1379 1381 1391 1393 1398 1410 1414 1534 1570 2917 2919 2926 2937 2971 2978 2998 2999 3006 3009 3016 3038 3067", "structure_Å": "C1 0.00 0.00 3.88; H2 0.44 -0.94 4.24; H3 -1.04 -0.19 3.55; H4 -0.05 0.75 4.68; C5 0.76 0.52 2.70; O6 1.65 -0.20 2.21; C7 0.45 1.91 2.25; H8 -0.58 2.18 2.54; C9 1.40 2.91 2.86; C10 0.80 4.22 3.31; H11 -0.06 4.51 2.70; H12 0.46 4.09 4.35; H13 1.56 5.01 3.30; O14 2.59 2.66 3.11; Si15 4.65 2.26 2.10; C16 4.85 0.72 3.15; H17 4.38 -0.17 2.70; H18 5.92 0.52 3.27; H19 4.39 0.90 4.14; C20 5.19 3.75 3.11; H21 4.79 4.70 2.72; H22 6.29 3.81 3.09; H23 4.84 3.63 4.15; Pt(s) 1.98 -0.20 0.05; Pt(s) 0.56 2.23 0.17; Pt(s) 3.40 2.26 0.11; Pt(s) 6.16 2.22 0.15"}}, "notes": ["Whatever has over nine atoms other than H is in a wider cell than the rest. Each energy is taken against its own cell's clean slab."], "run_times": ["a search for a fragment's poses with the learned potential PET-MAD (123 atoms): 1,034 s on 16 vCPUs (AMD EPYC).", "a search for a step's saddles with the learned potential PET-MAD (123 atoms): 1,623 s on 16 vCPUs (AMD EPYC).", "rev-vdW-DF2 search for a saddle and its ends in our DFT code, with the learned potential PET-MAD choosing the steps, 2 runs (123 atoms): 1,058 to 2,185 s each on 16 vCPUs (AMD EPYC).", "rev-vdW-DF2 relaxation of a slab in our DFT code (100 atoms): 124 s on 16 vCPUs (Intel Xeon).", "rev-vdW-DF2 single point on a slab in our DFT code, with a search for lower electronic states, 3 runs (100 to 123 atoms): 39 to 753 s each on 16 vCPUs (AMD EPYC).", "r²SCAN+rVV10 single point on a slab in our DFT code, with a search for lower electronic states, 2 runs (100 to 123 atoms): 258 to 289 s each on 16 vCPUs (AMD EPYC).", "optB88-vdW single point on a slab in our DFT code, with a search for lower electronic states, 2 runs (100 to 123 atoms): 83 to 165 s each on 16 vCPUs (AMD EPYC, Intel Xeon).", "RPBE single point on a slab in our DFT code, with a search for lower electronic states, 2 runs (100 to 123 atoms): 77 to 174 s each on 16 vCPUs (AMD EPYC, Intel Xeon).", "searches for saddles and their ends with a learned potential, and not DFT (123 atoms): 47 s on one shared H100.", "rev-vdW-DF2 force constants of an adsorbate by finite differences in our DFT code, 4 runs (123 atoms): 1,511 to 2,912 s each on 16 vCPUs (AMD EPYC, Intel Xeon)."]}